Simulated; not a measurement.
{"formula": "Ba3GeO", "space_group": "Pnma", "property": "vacancy", "of": {"defect": "Ba vacancy", "charge": 0}, "method": {"name": "r²SCAN+rVV10 supercell, relaxed in a fixed cell", "program": "dft", "known_error": "In 25 pure metals the vacancy's energy was 0.3 eV from the measured one on average and up to 1.1 eV off, and five vacancies other than O's in compounds with a gap were 0.2 to 1.1 eV too low; no alloy or metallic compound was checked, and of magnetic compounds only two oxides, whose O vacancies were 0.3 and 0.9 eV too high."}, "notes": ["Only the neutral defect was calculated, though in a crystal with a gap a charged one may cost less.", "An element's sites are numbered in the order in which the structure lists them."], "caution": "The crystal's structure or ground state is in some doubt; see the notes after the results.", "structure": {"cell": {"a": 7.582, "b": 10.701, "c": 7.513}, "sites": [["Ba", "4c", 0.0147, 0.25, 0.0733], ["Ba", "8d", 0.2171, 0.0381, 0.7162], ["Ge", "4c", 0.4706, 0.25, 0.9903], ["O", "4a", 0, 0, 0]], "relaxed_in": "r²SCAN+rVV10", "starting_structure": "a calculated one from the Materials Project"}, "values": {"formation_energy_with_its_atom_put_in_its_element_eV": null, "element_as": null, "change_of_net_moment_muB": null}, "ground_state": {"method": "r²SCAN+rVV10", "program": "dft", "energy_above_hull_meV_per_atom": 0, "magnetic_order": "none"}, "notes_on_the_results": {"notes": ["Its energy isn't settled. It moves atoms over 5.5 Å away by up to 0.9 Å, so the whole supercell is changing its structure. In a supercell of 60 atoms that repeats every 10.7 Å, the calculation gave 2.10 eV for the vacancy on Ba1, against bcc Ba (space group Im-3m). That is after 0.06 eV was taken off, by an estimate, for electrons or holes that crowd the bands. A lone vacancy's energy in this crystal may be very different, so nothing here counts as a value. A learned potential (PET-OMat) gave DFT its first guess.", "The remaining notes are on the crystal's structure and ground state.", "In r²SCAN+rVV10, a gap as narrow as this crystal's is often half the real one, or less."]}, "run_times": {"this_property": ["The learned potential PET-OMat, relaxations of a supercell with a vacancy (59 atoms, 2 defect positions): 72 s on 16 vCPUs (AMD EPYC).", "r²SCAN+rVV10 relaxation in a fixed cell, 5 runs (9 k-points): from 14 min (59 atoms, 13 steps) to 20 min (59 atoms, 18 steps) on 16 vCPUs, summing to 84 min.", "r²SCAN+rVV10 single point, 13 runs: from 52 s (20 atoms, 72 k-points) to 11 min (59 atoms, 9 k-points, spin-polarised) on 16 vCPUs, summing to 60 min.", "r²SCAN+rVV10 single point (20 atoms, 3×3×3 k-mesh): 32 s on 4 vCPUs (Intel Xeon).", "Together these used 39 vCPU-hours.", "Its runs, timed or not, include those on the perfect crystal, but not any shared ones behind its element's energy."]}}